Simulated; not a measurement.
{"formula": "CaSn(BO3)2", "space_group": "R-3", "property": "vacancy", "of": {"defect": "Sn vacancy", "charge": 0}, "method": {"name": "r²SCAN supercell, relaxed in a fixed cell", "program": "dft", "known_error": "In 25 pure metals the vacancy's energy was 0.3 eV from the measured one on average and up to 1.1 eV off, and five vacancies other than O's in compounds with a gap were 0.2 to 1.1 eV too low; no alloy or metallic compound was checked, and of magnetic compounds only two oxides, whose O vacancies were 0.3 and 0.9 eV too high."}, "notes": ["It is in a supercell of 130 atoms that repeats every 11.5 Å.", "In the compound the chemical potential of Sn is at most its element's, and wherever it is lower, the vacancy costs less by as much.", "Only the neutral defect was calculated, though in a crystal with a gap a charged one may cost less.", "The values leave out spin–orbit coupling.", "The remaining notes are on the crystal's structure and ground state.", "The gap in r²SCAN is typically 20 to 30% too narrow, by our tests."], "caution": "Some of these results are doubtful; see the notes after them.", "values": {"formation_energy_with_its_atom_put_in_its_element_eV": 12.57, "the_same_with_no_atom_moved_eV": 13.26, "element_as": "grey Sn (space group Fd-3m)", "change_of_net_moment_muB": 2.0}, "structure": {"cell": {"a": 4.868, "c": 16.104}, "sites": [["Ca", "3a", 0, 0, 0], ["Sn", "3b", 0, 0, 0.5], ["B", "6c", 0, 0, 0.2396], ["O", "18f", 0.0292, 0.7331, 0.2419]], "relaxed_in": "r²SCAN", "starting_structure": "a measured one from the Crystallography Open Database"}, "ground_state": {"method": "r²SCAN", "program": "dft", "energy_above_hull_meV_per_atom": 0, "magnetic_order": "none"}, "notes_on_the_results": {"notes": ["Relaxing moves the nearest atoms: 6 O by between 0.40 Å inwards and 0.42 Å outwards. That counts only the distance from the site, and the whole move is up to 1.73 Å. The distances that shorten by 0.4 Å or more, to under 3.6 Å, are 1 Ca–O from 4.13 to 2.41 Å, 1 O–O from 2.94 to 1.45 Å, 2 Ca–O from 3.36 to 2.80 Å, 1 B–Ca from 3.86 to 3.40 Å, 1 Ca–O from 4.13 to 3.52 Å, 2 B–O from 3.03 to 2.49 Å and 10 more, which may include new bonds.", "The crystal's gap in r²SCAN is 4.73 eV, and the vacancy leaves 5.0 electrons in it, about 0.6 eV above the valence band, and 2.0 empty states in it, about 1.1 eV above the valence band. Further filled levels lie up to about 0.3 eV above the valence band.", "Many real oxides, nitrides and halides trap a hole on one or two anions beside a cation's vacancy, and a functional without exact exchange tends to spread it. So such a vacancy's empty levels may lie much deeper in the gap, and nothing here shows that it is a shallow acceptor.", "A learned potential (PET-OMat) gave DFT its first guess. It also pushed the atoms around this vacancy to look for other minima, and the lowest that it reached in that way led DFT to the form that counts. Such a search can miss a still lower one. Five further starting structures for DFT had a new bond or two between the vacancy's anions, or one anion moved into the empty site. Those gave no clearly lower form. Also relaxed: the same site from its first guess, 0.05 eV higher (its largest move is O's 0.23 Å and its highest filled level lies about 0.7 eV above the valence band); the same site from a starting structure with an anion in the empty site, 0.20 eV higher (its largest move is O's 1.91 Å, its shortest new contact is O–O at 1.44 Å and its highest filled level lies about 1.1 eV above the valence band); the same site from a starting structure with bonded anions, 0.97 eV higher (its largest move is O's 1.24 Å, its shortest new contact is O–O at 1.50 Å and its highest filled level lies about 1.0 eV above the valence band)."]}, "run_times": {"this_property": ["The learned potential PET-OMat, relaxations of a supercell with a vacancy (129 atoms, 1 defect position): 2.2 min on 16 vCPUs (AMD EPYC).", "r²SCAN relaxation in a fixed cell, 14 runs (2×2×2 k-mesh): from 25 s (129 atoms, 6 steps) to 6.2 min (129 atoms, spin-polarised, 18 steps) on 16 vCPUs (AMD EPYC), summing to 33 min.", "r²SCAN single point, 29 runs: from 11 s (10 atoms, 351 k-points) to 4.5 min (129 atoms, 3×3×3 k-mesh, spin-polarised) on 16 vCPUs, summing to 39 min.", "r²SCAN single point (10 atoms, 104 k-points): 15 s on 4 vCPUs (AMD EPYC).", "Together these used 20 vCPU-hours.", "Its runs, timed or not, include those on the perfect crystal, but not any shared ones behind its element's energy."]}}